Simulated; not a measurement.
{"formula": "Gd5As2O10Br", "space_group": "C2/m", "property": "Mössbauer parameters", "of": {"nucleus": "155Gd"}, "method": {"name": "r²SCAN", "program": "dft", "known_error": "In our tests its isomer shifts missed 17 measured ones by 0.02 mm/s on average, of a range of 0.7."}, "notes": ["The parameters are for atoms at rest. Velocities are for the γ ray of 86.5 keV. The coupling is eQVzz, for the ground level's tabulated quadrupole moment Q of +1270 mb (Stone, IAEA, INDC(NDS)-0833, 2021). A site's number counts its element's sites in the structure's order.", "The isomer shift is against a source in SmPd₃, from the density at the nucleus by a straight line that is fitted to the measured shifts of 17 sites. Thirteen of those sites are in closely related silicides, and none is in an oxide. In our tests on three metals, Vzz was 0.4 to 1.6 times the measured one.", "Spin–orbit coupling is left out, which can move the gradients at and beside Gd. In our tests it moved some heavy elements' by next to nothing, and Bi's in Bi₂Se₃ by over half.", "The gradients are those of the magnetic state, whose order, uneven filling of the orbitals or slight distortion can give a site a gradient or an asymmetry that the structure's symmetry forbids.", "Where the asymmetry is near 1, the signs and Vzz's axis say little.", "The remaining notes are on the crystal's structure and ground state.", "The gap in r²SCAN is typically 20 to 30% too narrow, by our tests.", "r²SCAN can choose the wrong magnetic order, or give one to a crystal that really has none."], "values": {"sites": {"Gd1": {"isomer_shift_mm_per_s": 0.58, "quadrupole_coupling_mm_per_s": -4.22, "Vzz_1e21_V_per_m2": -9.6, "asymmetry": 0.45, "Vzz_axis": "at 37° to its shortest bond (to O)"}, "Gd2": {"isomer_shift_mm_per_s": 0.53, "quadrupole_coupling_mm_per_s": 8.11, "Vzz_1e21_V_per_m2": 18.4, "asymmetry": 0.05, "Vzz_axis": "at 39° to its shortest bond (to O)"}, "Gd3": {"isomer_shift_mm_per_s": 0.53, "quadrupole_coupling_mm_per_s": -5.61, "Vzz_1e21_V_per_m2": -12.7, "asymmetry": 0.97, "Vzz_axis": "at 46° to its shortest bond (to O)"}}, "mean_isomer_shift_mm_per_s": 0.54}, "structure": {"cell": {"a": 12.191, "b": 5.601, "c": 8.902, "beta": 116.11}, "sites": [["Gd", "2a", 0, 0, 0], ["Gd", "4i", 0.2554, 0, 0.877], ["Gd", "4i", 0.4995, 0, 0.7095], ["As", "4i", 0.217, 0, 0.3907], ["O", "4i", 0.3637, 0, 0.4002], ["O", "8j", 0.1197, 0.2533, 0.9135], ["O", "8j", 0.1424, 0.2362, 0.2427], ["Br", "2c", 0, 0, 0.5]], "relaxed_in": "r²SCAN", "starting_structure": "a guess, made by putting other elements into another crystal's structure, and relaxing or resizing it with learned potentials"}, "ground_state": {"method": "r²SCAN", "program": "dft", "energy_above_hull_meV_per_atom": 0, "magnetic_order": "antiferromagnetic"}, "notes_on_the_results": {"notes": ["No hyperfine field is given, since in our tests at Eu and Gd its contact part was 3 to 8 times the whole measured field."]}, "run_times": {"this_property": ["r²SCAN single point with electric field gradients (36 atoms, 98 k-points, spin-polarised): 3.4 min on 16 vCPUs (Intel Xeon)."]}}